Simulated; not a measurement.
{"formula": "C11H8Br3O7Re", "space_group": "P-1", "property": "spin–orbit splittings at the band edges", "method": {"name": "r²SCAN with spin–orbit coupling", "program": "dft", "known_error": "In our tests on 11 semiconductors with no atom heavier than tellurium, r²SCAN's split-off energies were typically 5% under the measured ones (in Carrier and Wei, arXiv:cond-mat/0403409), while its gaps are usually too narrow, and its spin splittings have had only one test against measurement (Sakano et al., arXiv:1205.3005)."}, "notes": ["The bands, and so the gap, were made self-consistent with spin–orbit coupling, with no atom moved.", "The crystal has an inversion, which with time reversal keeps every level twofold, so no band's spins are split.", "Coordinates of k are in the reciprocal axes of the conventional cell.", "The remaining notes are on the crystal's structure and ground state.", "In a crystal of molecules, the gap in r²SCAN+rVV10 was typically 35 to 45% narrower than by G₀W₀ in our tests."], "values": {"r²SCAN_gap_without_the_coupling_eV": 2.05, "r²SCAN_gap_with_the_coupling_eV": 2.03, "valence_top_at": "zone-boundary point k = (0, 0.5, 0)", "conduction_bottom_at": "near k = (0.08, −0.33, 0.17)", "valence_spin_splitting_meV": 0, "valence_spin_splitting_coefficient_α_eV_Å": 0, "conduction_spin_splitting_meV": 0, "conduction_spin_splitting_coefficient_α_eV_Å": 0}, "structure": {"cell": {"a": 8.902, "b": 9.358, "c": 9.86, "alpha": 108.96, "beta": 95.07, "gamma": 101.62}, "sites": [["Re", "2i", 0.0426, 0.0096, 0.2564], ["H", "2i", 0.0951, 0.874, 0.9303], ["H", "2i", 0.2106, 0.9025, 0.8213], ["H", "2i", 0.2421, 0.6148, 0.6599], ["H", "2i", 0.2441, 0.6812, 0.1965], ["H", "2i", 0.2523, 0.6623, 0.5007], ["H", "2i", 0.3251, 0.9093, 0.6354], ["H", "2i", 0.4261, 0.6674, 0.6102], ["H", "2i", 0.4785, 0.6067, 0.8387], ["C", "2i", 0.0456, 0.1873, 0.4196], ["C", "2i", 0.116, 0.3095, 0.9435], ["C", "2i", 0.1507, 0.4469, 0.067], ["C", "2i", 0.1859, 0.9525, 0.3686], ["C", "2i", 0.2025, 0.2805, 0.8217], ["C", "2i", 0.2147, 0.1373, 0.2162], ["C", "2i", 0.2482, 0.5922, 0.0952], ["C", "2i", 0.3103, 0.6898, 0.6114], ["C", "2i", 0.3266, 0.3909, 0.8035], ["C", "2i", 0.3483, 0.6382, 0.0092], ["C", "2i", 0.3881, 0.5475, 0.882], ["O", "2i", 0.002, 0.195, 0.9339], ["O", "2i", 0.0434, 0.2978, 0.5158], ["O", "2i", 0.136, 0.9464, 0.8825], ["O", "2i", 0.1593, 0.1432, 0.7262], ["O", "2i", 0.2766, 0.9167, 0.4354], ["O", "2i", 0.3204, 0.217, 0.1947], ["O", "2i", 0.3211, 0.8485, 0.6984], ["Br", "2i", 0.0358, 0.439, 0.2188], ["Br", "2i", 0.4194, 0.3129, 0.6374], ["Br", "2i", 0.4489, 0.8534, 0.079]], "relaxed_in": "r²SCAN+rVV10", "starting_structure": "a measured one from the Crystallography Open Database"}, "ground_state": {"method": "r²SCAN+rVV10", "program": "dft", "energy_above_hull_meV_per_atom": 253, "magnetic_order": "none"}, "notes_on_the_results": {"notes": ["Without the coupling, neither edge is a threefold level that lies clear of the other bands, so no split-off energy is given."]}, "run_times": {"this_property": ["r²SCAN single point, 2 runs (60 atoms): 12 s (18 k-points) and 33 s (60 k-points) on 16 vCPUs (Intel Xeon).", "r²SCAN single point with band energies, 2 runs (60 atoms, 18 k-points): 11 s (bands at 23 k-points) and 71 s (bands at 77 k-points) on 16 vCPUs.", "r²SCAN+SOC single point with band energies (60 atoms, 18 k-points, with a search for the band edges over many further k-points): 63 s on 16 vCPUs (Intel Xeon).", "Together these used 51 vCPU-minutes."]}}